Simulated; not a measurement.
{"title": "Sn in place of Si, by its depth in H-covered 4H-SiC(000-1)", "sort": "surface segregation", "process": "epitaxy on 4H-SiC from the vapour, or its doping, pretreatment or contamination", "equation": "Sn (deep) + Si (shallow) → Sn (shallow) + Si (deep)", "surface": "H-covered 4H-SiC(000-1): the face that ends in C. Each dangling bond bears H.", "series": [{"series": "surface segregation, as the dopant changes (its sublattice: Si sites; crystal: 4H-SiC; face: (000-1); cover: H)", "what_changes": "the dopant", "here": "Sn"}, {"series": "surface segregation, as the face changes (dopant: Sn; its sublattice: Si sites; crystal: 4H-SiC; cover: H)", "what_changes": "the face", "here": "(000-1)"}], "method": {"slab": "The slab has 10 atomic layers, and was built at the bulk's r²SCAN+rVV10 lattice constants. Its lowest two layers are held, as is the underside's ending of H. The top's reconstruction and cover were chosen, and weren't tested against others. The dopant was relaxed from the lattice's sites. No other form, such as an interstitial, was searched for. For this record DFT relaxed all but the 36 held atoms of the slab's 144 (SnSi₅₉C₆₀H₂₄), in a periodic cell of 10.65 by 10.65 Å at 120° (0.98 nm²) that is 25 Å high. Any DFT that went into making the slab beforehand, as for its lattice constants, was done in our DFT code, another plane-wave PAW code.", "dft": "Plane-wave PAW DFT in VASP 6.6.1, with a cutoff of 500 eV, a 2×2 mesh of k-points shifted from Γ by 0.5 and 0.5 of a step, Gaussian smearing of 0.02 eV and a dipole correction. The PAW datasets are VASP's C_GW_new, H_GW, Si and Sn_d, whose projectors are applied in real space on slabs. Structures were converged on r²SCAN+rVV10's own forces, to 0.03 eV/Å unless a doubt says otherwise, by our optimiser, in which a learned potential only chooses the next point. Each energy is then a single point from a fresh start, with its total moment held at a whole number. Where a closed shell on a slab had orbitals that polarise easily, or a narrow gap, a start with opposed moments was tried too, and a triplet if that won, if the gap was narrow or, in r²SCAN+rVV10, if one atom had filled and empty levels close together. A molecule with a small gap was tried at other total moments. Other methods began from r²SCAN+rVV10's moments, and on a slab kept an open shell's total. The lowest state is given, and that search can miss a lower one. The values in HSE06-D3(BJ), rev-vdW-DF2 and RPBE are such single points on r²SCAN+rVV10's structures, and not those methods' own minima or saddles. RPBE has no dispersion term, so can put a state that dispersion binds, as it does a large adsorbed molecule, far too high. Short launches in RPBE start each run, seed its spins, and print the charges of r²SCAN+rVV10's orbitals, which they then hold still. Their energies and forces, of which VASP can warn, aren't used.", "search": "Each slab was relaxed by DFT from the built lattice, with no search for rebuilt forms, so a lower form may exist."}, "known_errors": ["This sort of step missed our check against measurements. Against 6 measured segregation enthalpies on Si(001) and Ge(001), r²SCAN+rVV10 was off by 0.29 eV on average (53% of their mean size), and too low in 4. On the same structures the error was 0.30 eV (53%) in HSE06-D3(BJ), 0.26 eV (47%) in rev-vdW-DF2, 0.28 eV (51%) in RPBE. Of 9 differences over 0.3 eV between those cases, r²SCAN+rVV10 had the right sign in 8, and was off by 0.39 eV (72%) on average. The references are all one laboratory's, from growth that may not have reached equilibrium, and no compound was checked. These checks, and any counts of repeated searches, are from calculations in our DFT code, another code. On our DFT code's structures for 81 cases, VASP's barriers and energies differed from that code's by a mean 0.016 eV in r²SCAN+rVV10 (1.4% of their mean size), by 0.009 eV or less in HSE06-D3(BJ) and RPBE (under 1%), and by 0.031 eV in rev-vdW-DF2 (3%). In the 38 quickest of 64 cases that were repeated whole, r²SCAN+rVV10's values differed by a median 0.013 eV (1%). But three of those searches ended with another path or site, and had values up to fourfold, or 1.5 eV, apart.", "In our DFT code, a finer k-mesh moved barriers and reaction energies by under 0.01 eV on average (under 1%), and by 0.17 eV at most.", "Segregation energies can depend more on the k-mesh than that average, where the dopant gives a carrier. A dopant can also give its carrier to the surface's own states, and its energy then needn't have levelled off by the deep reference's layer. Those tests were in our DFT code.", "Energies are electronic ones, extrapolated to no smearing, with no zero-point, thermal or entropy terms and no spin–orbit coupling. They hold for this slab and coverage, and the slab's size wasn't varied for this case."], "values": [{"quantity": "segregation energy to the second atomic layer", "definition": "The neutral slab's energy with the Sn atom there, less that with it in the sixth atomic layer, so it's negative where the shallower site is favoured. There is one Sn atom to 98 Å² of the face, so neither state is the dilute bulk's. The polytype's hexagonal and cubic sites alternate with depth, so a value may include their difference.", "eV": {"r²SCAN+rVV10": -0.18, "HSE06-D3(BJ)": -0.16, "rev-vdW-DF2": -0.17, "RPBE": -0.16}, "agreement": "The slab's 3 methods with dispersion agree on the sign, and span 0.02 eV, or 11% of r²SCAN+rVV10's value. RPBE, without dispersion, has the same sign as r²SCAN+rVV10."}, {"quantity": "segregation energy to the fourth atomic layer", "definition": "As for the value before, at this site.", "eV": {"r²SCAN+rVV10": 0.0, "HSE06-D3(BJ)": 0.01, "rev-vdW-DF2": 0.01, "RPBE": 0.0}, "agreement": "The slab's 3 methods with dispersion span 0.01 eV."}], "notes": ["HSE06-D3(BJ)'s exact exchange is on VASP's coarser grid (PRECFOCK = Fast). "], "states": {"about": "All of these are r²SCAN+rVV10's, unless a key names another method. An atom's number is its place in the cell, and a bonded neighbour is any atom within about 1.3 times the sum of the covalent radii, which at a saddle can be a mere contact. A slab's gap and edges are those of the whole thin slab at its k-points, surface states and underside included, so they aren't the material's own. Those points omit Γ, so they can overstate even the slab's gap, and serve only to compare states. The dipole is the whole cell's, and is positive where its positive end is on top. Bader's charges are from VASP's smooth valence density, in basins that critic2 found, and in tests lay up to 0.23 e from those of our DFT code (about 6% of Si's, and 10% of H's). ", "each": [{"state": "Sn in the second atomic layer", "formula": "SnSi₅₉C₆₀H₂₄", "forms_relaxed_by_dft": 1, "bonded_neighbours_Å": {"Sn16": "C6 2.09, C4 2.09, C1 2.09, C28 2.16, Si18 3.13, Si17 3.13, Si20 3.13, Si13 3.13, Si14 3.13, Si23 3.13"}, "bader_charges_e": {"Sn16": 1.54}, "gap_eV": {"r²SCAN+rVV10": 3.12, "HSE06-D3(BJ)": 3.7}, "band_edges_from_the_vacuum_eV": {"r²SCAN+rVV10": {"highest_filled": -4.09, "lowest_empty": -0.98}, "HSE06-D3(BJ)": {"highest_filled": -4.46, "lowest_empty": -0.76}}, "dipole_e_Å": 1.13, "positions_Å": "C1 3.43 -0.21 18.29; C4 6.45 1.54 18.29; C6 3.43 3.28 18.29; Si13 1.74 -0.04 17.57; Si14 7.15 -0.01 17.57; Sn16 4.44 1.54 17.75; Si17 1.74 3.12 17.57; Si18 7.15 3.09 17.57; Si20 4.42 4.67 17.57; Si23 4.42 -1.59 17.57; C28 4.44 1.54 15.59"}, {"state": "Sn in the fourth atomic layer", "formula": "SnSi₅₉C₆₀H₂₄", "forms_relaxed_by_dft": 1, "bonded_neighbours_Å": {"Sn42": "C54 2.09, C29 2.09, C28 2.09, C32 2.09, 12 Si at 3.12 to 3.15"}, "bader_charges_e": {"Sn42": 1.57}, "gap_eV": {"r²SCAN+rVV10": 3.11, "HSE06-D3(BJ)": 3.7}, "band_edges_from_the_vacuum_eV": {"r²SCAN+rVV10": {"highest_filled": -4.12, "lowest_empty": -1.01}, "HSE06-D3(BJ)": {"highest_filled": -4.48, "lowest_empty": -0.78}}, "dipole_e_Å": 1.11, "positions_Å": "Si16 4.46 1.50 17.63; Si17 1.73 3.08 17.63; Si20 4.46 4.65 17.63; C28 4.53 1.37 15.77; C29 1.58 3.08 15.77; C32 4.53 4.78 15.77; Si37 3.56 -0.04 15.07; Si39 0.84 1.53 15.06; Si40 6.24 1.51 15.07; Sn42 3.55 3.07 15.06; Si43 0.85 4.62 15.06; Si44 6.24 4.64 15.06; Si46 3.56 6.19 15.06; C54 3.55 3.07 12.97; Si63 2.65 1.52 12.49; Si66 5.34 3.07 12.49; Si68 2.65 4.63 12.49"}, {"state": "Sn in the sixth atomic layer", "formula": "SnSi₅₉C₆₀H₂₄", "forms_relaxed_by_dft": 1, "bonded_neighbours_Å": {"Sn63": "C54 2.09, C51 2.09, C49 2.09, C75 2.09, 12 Si at 3.12 to 3.13"}, "bader_charges_e": {"Sn63": 1.53}, "gap_eV": {"r²SCAN+rVV10": 3.13, "HSE06-D3(BJ)": 3.71}, "band_edges_from_the_vacuum_eV": {"r²SCAN+rVV10": {"highest_filled": -4.11, "lowest_empty": -0.98}, "HSE06-D3(BJ)": {"highest_filled": -4.49, "lowest_empty": -0.78}}, "dipole_e_Å": 1.11, "positions_Å": "Si37 3.57 -0.03 15.10; Si39 0.85 1.54 15.10; Si42 3.57 3.11 15.10; C49 3.65 -0.17 13.25; C51 0.70 1.54 13.25; C54 3.65 3.24 13.25; Si61 -0.05 -0.01 12.55; Si62 5.36 -0.04 12.55; Sn63 2.66 1.54 12.55; Si65 -0.05 3.08 12.55; Si66 5.36 3.11 12.55; Si68 2.68 4.66 12.55; Si71 2.68 -1.58 12.55; C75 2.66 1.54 10.46; Si85 3.56 -0.01 9.98; Si87 0.87 1.54 9.98; Si90 3.56 3.09 9.98"}]}, "run_times": ["r²SCAN+rVV10 relaxation in VASP, with the learned potential PET-MAD choosing the steps, 3 runs (144 atoms): 604 to 626 s each on 32 vCPUs (AMD EPYC).", "r²SCAN+rVV10 single point in VASP, after a rough start in RPBE, 3 runs (144 atoms): 361 to 923 s each on 32 vCPUs (AMD EPYC).", "rev-vdW-DF2 single point in VASP, after a rough start in RPBE, 3 runs (144 atoms): 304 to 588 s each on 16 vCPUs (AMD EPYC, Intel Xeon).", "RPBE single point in VASP, after a rough start in RPBE, 3 runs (144 atoms): 276 to 1,114 s each on 16 vCPUs (AMD EPYC).", "HSE06-D3(BJ) single point in VASP, after a rough start in RPBE, 3 runs (144 atoms): 1,936 to 5,606 s each on 32 vCPUs (AMD EPYC, Intel Xeon)."]}